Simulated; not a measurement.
{"formula": "Rb2Co3AcF12", "space_group": "R-3", "property": "band gap", "method": {"name": "HSE06, without phonons or spin–orbit coupling", "program": "dft", "known_error": "In our tests HSE06 and r²SCAN disagreed on which magnets are half-metals, as on Co₂MnSi and Co₂FeSi, and we have no test of one spin's gap against measurement."}, "notes": ["HSE06 exaggerates a metal's splitting of the spins, and can make a half-metal of one that really has no such gap, or no moments.", "The calculation keeps the crystal's symmetry, so it could miss a gap that needs orbitals or charges to order, or atoms to pair.", "The remaining notes are on the crystal's structure and ground state.", "r²SCAN+U can choose the wrong magnetic order, or give one to a crystal that really has none.", "With a U, an order of the d orbitals can distort a crystal far more than it really does."], "caution": "The crystal's structure or ground state is in some doubt; see the notes after the results.", "values": {"band_gap_eV": 0.0, "gap_of_one_spin_eV": 6.98, "sizes_of_the_largest_moments_within_atomic_spheres_μB": {"Co": 2.86}}, "structure": {"cell": {"a": 7.578, "c": 16.781}, "sites": [["Rb", "6c", 0, 0, 0.3921], ["Co", "9d", 0.5, 0, 0.5], ["Ac", "3a", 0, 0, 0], ["F", "18f", 0.0317, 0.5122, 0.3845], ["F", "18f", 0.0879, 0.5456, 0.8088]], "relaxed_in": "r²SCAN+U (U = 2.3 eV on Co)", "starting_structure": "a calculated one from the Alexandria database"}, "ground_state": {"method": "r²SCAN+U", "program": "dft", "energy_above_hull_meV_per_atom": 54, "band_gap_eV": 0.0, "band_gap_with_spin_orbit_eV": 0.0, "magnetic_order": "ferromagnetic", "kind_of_order_is_decided_in_this_method": false}, "notes_on_the_results": {"notes": ["The bands touch, cross or nearly do, so any gap is under 0.05 eV.", "The band edges aren't followed once the gap has closed, so how far the bands overlap or have crossed is unknown.", "It is a half-metal in HSE06: the majority spin has a gap of 6.98 eV, with the Fermi level about 1.8 eV above the gap's lower edge.", "In r²SCAN+U it is a half-metal too.", "The remaining notes are on the crystal's structure and ground state.", "The crystal's structure is within 0.1 Å of space group R-3m.", "The crystal's relaxation began in space group R-3m with 18 atoms in the primitive cell, and didn't keep that symmetry.", "The magnetic order is undecided, since the lowest states are too close to rank with confidence.", "The ground state's Fermi level lies about 0.2 eV above a gap of about 0.7 eV, with 2 electrons between them for every 18 atoms, and about 0.2 eV below a gap of about 2.6 eV, with 1 hole between them for every 18 atoms.", "The crystal comes out as a metal with its U, which suits insulators: a U favours moments, and an order of charges or orbitals that would open a gap can be missed."]}, "run_times": {"this_property": ["HSE06 single point with band energies, 2 runs (18 atoms, 3×3×3 k-mesh, bands at 4 k-points, spin-polarised): 53 to 78 s each on 32 vCPUs.", "PBEsol+U single point, 2 runs (18 atoms, 2×2×2 k-mesh, spin-polarised): 61 to 91 s each on 4 vCPUs (Intel Xeon).", "PBEsol+U search for the lowest filling of the orbitals (18 atoms, 2×2×2 k-mesh, spin-polarised, light settings): 14 min on 4 vCPUs (Intel Xeon).", "Together these used 2.3 vCPU-hours."]}}